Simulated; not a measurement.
{"formula": "AgSeF6", "space_group": "Fm-3m", "property": "optical response and colour of a metal", "method": {"name": "r²SCAN", "program": "dft", "known_error": "In our tests on 21 metals, its reflectance near 633 nm missed the measured one by 4 percentage points in the median, but by 19 to 28 in copper, TiN and AuAl₂, and in an earlier test by 38 in VN."}, "notes": ["The spectrum is that of independent particles, without local fields or spin–orbit coupling. The free electrons' damping isn't calculated, but taken as 0.1 eV. The transitions between bands are smeared by 0.1 eV, and their lifetimes, which would smooth peaks and dips, are left out.", "A reflectance is a flat surface's at normal incidence, and the colour is that of its mirror reflection in daylight. They and ε are means over polarisations. The film is free-standing and has that mean ε, and the sunlight is AM1.5G. The sphere is far smaller than the wavelength, and a value for a range is a mean over photon energy. The dip is the lowest clear local minimum from 390 to 750 nm, and its place is only rough.", "The lowest plasmon is taken as the first energy at which ε₁ rises through zero with an ε₂ under 2, or under 5 if that zero is sharp. The strongest peak of energy loss can lie far higher."], "caution": "The crystal's structure or ground state is in some doubt; see the notes after the results.", "values": {"unscreened_plasma_energy_of_free_electrons_eV": 2.68, "lowest_plasmon_eV": 1.11, "interband_onset_eV": 1.17, "width_of_clear_window_above_plasmon_eV": 0.07, "reflectance_percent": {"450 nm": 0, "550 nm": 41, "633 nm": 82, "650 nm": 74}, "permittivity_at_633_nm": {"ε1": -2.3, "ε2": 0.53}, "dip_in_reflectance": {"wavelength_nm": 450, "reflectance_percent": 0}, "interband_ε2": {"0.5 eV": 0.0, "0.75 eV": 0.0, "1 eV": 0.12, "1.25 eV": 2.0, "1.5 eV": 6.1, "2 eV": 0.22, "3 eV": 0.03, "5 eV": 0.25}, "plasmonic_quality_−ε1/ε2_at_633_nm": 4.4, "colour_CIELAB": {"L*": 73, "a*": 30, "b*": 113, "C*": 117}, "sunlight_absorbed_by_an_opaque_piece_percent": 60, "daylight_through_a_10_nm_film_percent": 97, "absorption_of_a_small_sphere_in_water_um2_per_um3": {"400 to 700 nm": 17, "700 to 1350 nm": 22}, "mean_interband_ε2_from_800_to_2500_nm": 1.5}, "structure": {"cell": {"a": 8.286}, "sites": [["Ag", "4a", 0, 0, 0], ["Se", "4b", 0.5, 0.5, 0.5], ["F", "24e", 0.2749, 0, 0]], "relaxed_in": "r²SCAN", "starting_structure": "a calculated one, made by putting other elements into a structure from the Materials Project or the Crystallography Open Database and relaxing it with the learned potential PET-OMat"}, "ground_state": {"method": "r²SCAN", "program": "dft", "energy_above_hull_meV_per_atom": 74, "magnetic_order": "none"}, "notes_on_the_results": {"notes": ["With the transitions between bands, the lowest plasmon lies at 1.11 eV, where the mean ε₁ rises through zero and ε₂, with the free electrons' part, is 1.0.", "Up to 8 eV, the mean ε₂ of the transitions between bands has local peaks of 6.1 at 1.6 eV, 1.5 at 4.2 eV and 2.5 at 6.1 eV. It first reaches 1 at 1.17 eV. It stays under 1 from the plasmon up to 1.17 eV, which is a clear window of 0.07 eV, less than the transitions are smeared by.", "Between 0.5 and 5 eV, a small sphere of it in water absorbs with its most prominent peak at 1.91 eV, where its cross-section for each volume is 154 μm² per μm³ and ε is −3.0 + 1.1i. The sphere's plasmon needs ε₁ near −3.5 and a small ε₂.", "The remaining notes are on the crystal's structure and ground state.", "In our runs, under 1% of the halogen-rich crystals that began from a measured structure were metals without moments. So the real crystal may distort, split its valences or take moments, and have a gap, though HSE06 seldom opened one in such a metal's own structure."]}, "run_times": {"this_property": ["r²SCAN single point with independent-particle optics (8 atoms, 432 k-points, 43 empty bands): 2.3 min on 4 vCPUs (AMD EPYC)."]}}